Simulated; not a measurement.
{"formula": "Mg5AgAu6", "space_group": "Immm", "property": "Bader charges", "method": {"name": "r²SCAN, with Bader's analysis of the density", "program": "our DFT code", "known_error": "In our tests on over 100 crystals, our DFT code's and VASP's mean charges of an element differed by 0.01 e in the median, and by about 0.3 e at most, in perchlorates, where our DFT code's match a calculation with all the electrons."}, "notes": ["Sites are numbered by element in the order of the structure's list, and are given only where an element's atoms differ by 0.05 e or more.", "A Bader charge is not an oxidation state: in a salt it's usually smaller, and in an alloy it also counts how the atoms share the space.", "Our own script averages the atoms' charges, and gives any maximum of the density on a bond between two like atoms of a non-metal or metalloid to those atoms.", "Electrons between the atoms, as in an electride, count as an atom's unless the density has a maximum there.", "The values leave out spin–orbit coupling."], "structure": {"cell": {"a": 4.641, "b": 6.484, "c": 13.921}, "sites": [["Mg", "2a", 0, 0, 0], ["Mg", "4i", 0, 0, 0.3392], ["Mg", "4j", 0.5, 0, 0.1683], ["Ag", "2d", 0.5, 0, 0.5], ["Au", "4h", 0, 0.2632, 0.5], ["Au", "8l", 0, 0.244, 0.1712]], "relaxed_in": "r²SCAN", "starting_structure": "a calculated one from the Alexandria database"}, "values": {"mean_charges_e": {"Mg": 1.62, "Ag": 0.04, "Au": -1.36}, "charges_of_unlike_sites_e": {"Au1": -1.28, "Au2": -1.4}, "mean_basin_volumes_Å3": {"Mg": 5.6, "Ag": 17.4, "Au": 27.3}}, "ground_state": {"method": "r²SCAN", "program": "our DFT code", "energy_above_hull_meV_per_atom": 3, "magnetic_order": "none"}, "run_times": {"this_property": ["Our DFT code, r²SCAN single point with Bader charges (12 atoms, 432 k-points): 11 s on 16 vCPUs (AMD EPYC)."]}}